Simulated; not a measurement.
{"series": "Loss of CO from M(NMe2)4(CO) as a neutral molecule, in the gas", "what_changes": "the central atom, M", "about": "These values are gathered from the members' own records, and the series may have further members that aren't given here. A pair of members is compared in the methods that have both. The methods disagree on it if two put it in opposite orders, each by more than any stated margin, and it's otherwise too close to tell if one is within that margin. Signs are counted likewise. A percentage is null where the mean size is within the margin. Agreement between methods doesn't show that they're right.", "quantities": [{"quantity": "the reaction's enthalpy at 298 K, in kJ/mol", "methods_and_checks": ["Single points, in Gaussian bases, on PBE0-D3(BJ) structures, with shared vibrational and spin–orbit terms. CCSD(T) is in a triple-zeta basis, with MP2's correction to quadruple zeta. A member may never have been made. The check that follows covers only the members that are marked as within it. On 25 measured binding enthalpies of neutral ligands (mostly CO on transition metals, and amines and ethers on group 13), ωB97M-V is off by a mean of 13 kJ/mol (12%), and misses the marks that were set beforehand."], "members": [{"member": "Ti(NMe2)4(CO)", "note": "In the lowest form found, CO is only loosely held, over 1.3 times the sum of the covalent radii from the centre.", "ωB97M-V": 9.0, "PBE0-D3(BJ)": 10.8, "r²SCAN-D4": 10.5, "ωB97M(2)": 8.0, "CCSD(T)": 8.3}, {"member": "Zr(NMe2)4(CO)", "ωB97M-V": 10.9, "PBE0-D3(BJ)": 19.5, "r²SCAN-D4": 24.7, "ωB97M(2)": 12.3, "CCSD(T)": 11.0}, {"member": "Hf(NMe2)4(CO)", "ωB97M-V": 9.4, "PBE0-D3(BJ)": 19.0, "r²SCAN-D4": 27.5, "ωB97M(2)": 12.2, "CCSD(T)": 9.8}], "agreement": {"margin": 4.0, "all methods": {"on_each_member's_sign": {"agree": 3, "disagree": 0}, "on_each_pair's_order": {"agree": 0, "disagree": 0, "too_close_to_tell": 3}}, "PBE0-D3(BJ) against ωB97M-V": {"on_each_member's_sign": {"agree": 3, "disagree": 0}, "on_each_pair's_order": {"agree": 0, "disagree": 0, "too_close_to_tell": 3}, "mean_difference": 6.67, "mean_absolute_difference_as_percent_of_the_mean_size": 68.3, "mean_absolute_difference_in_changes_between_members_as_percent_of_their_mean_size": null}, "r²SCAN-D4 against ωB97M-V": {"on_each_member's_sign": {"agree": 3, "disagree": 0}, "on_each_pair's_order": {"agree": 0, "disagree": 0, "too_close_to_tell": 3}, "mean_difference": 11.1, "mean_absolute_difference_as_percent_of_the_mean_size": 114.0, "mean_absolute_difference_in_changes_between_members_as_percent_of_their_mean_size": null}, "ωB97M(2) against ωB97M-V": {"on_each_member's_sign": {"agree": 3, "disagree": 0}, "on_each_pair's_order": {"agree": 0, "disagree": 0, "too_close_to_tell": 3}, "mean_difference": 1.07, "mean_absolute_difference_as_percent_of_the_mean_size": 17.7, "mean_absolute_difference_in_changes_between_members_as_percent_of_their_mean_size": null}, "CCSD(T) against ωB97M-V": {"on_each_member's_sign": {"agree": 3, "disagree": 0}, "on_each_pair's_order": {"agree": 0, "disagree": 0, "too_close_to_tell": 3}, "mean_difference": -0.0667, "mean_absolute_difference_as_percent_of_the_mean_size": 4.1, "mean_absolute_difference_in_changes_between_members_as_percent_of_their_mean_size": null}}}, {"quantity": "the length of the bond that breaks, in Å", "methods_and_checks": ["Relaxed in PBE0-D3(BJ), in the DFT code. On 33 measured gas-phase bond lengths, PBE0-D3(BJ) is off by a mean of 0.009 Å (0.5%), and passes the marks that were set beforehand."], "members": [{"member": "Zr(NMe2)4(CO)", "PBE0-D3(BJ)": 2.59}, {"member": "Hf(NMe2)4(CO)", "PBE0-D3(BJ)": 2.548}]}]}